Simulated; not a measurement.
{"formula": "Zr4RuRh3", "space_group": "I4/mmm", "property": "Mössbauer parameters", "of": {"nucleus": "99Ru"}, "method": {"name": "r²SCAN", "program": "dft", "known_error": "In our tests its isomer shifts missed 11 measured ones by 0.06 mm/s on average, of a range of 1.9."}, "notes": ["The parameters are for atoms at rest. Velocities are for the γ ray of 89.4 keV. The coupling is eQVzz, for the excited level's tabulated quadrupole moment Q of +231 mb (Stone, IAEA, INDC(NDS)-0833, 2021).", "The isomer shift is against Ru metal, from the density at the nucleus by a straight line that is fitted to the measured shifts of 11 sites. Four of those are complex ions, which we calculated in salts of our own choice. We haven't compared this nucleus's calculated couplings with measured ones."], "caution": "Some of these results are doubtful; see the notes after them.", "values": {"sites": {"Ru": {"isomer_shift_mm_per_s": 0.03, "quadrupole_coupling_mm_per_s": 0.04, "Vzz_1e21_V_per_m2": 0.5, "asymmetry": 0, "Vzz_axis": "along c"}}}, "structure": {"cell": {"a": 4.57, "c": 13.46}, "sites": [["Zr", "8g", 0, 0.5, 0.1245], ["Ru", "2a", 0, 0, 0], ["Rh", "2b", 0, 0, 0.5], ["Rh", "4e", 0, 0, 0.2448]], "relaxed_in": "r²SCAN", "starting_structure": "a calculated one from the Alexandria database"}, "ground_state": {"method": "r²SCAN", "program": "dft", "energy_above_hull_meV_per_atom": 66, "magnetic_order": "none"}, "notes_on_the_results": {"notes": ["At Ru, a coarser mesh of k-points changes the quadrupole coupling by 0.01 mm/s.", "By Löwdin's projections, Ru's d orbitals hold 7.45 electrons, and dxy + dx²−y² − (dxz + dyz)/2 − dz² is −0.02, with z along the axis of Vzz. These counts move charge from anions to cations, so they compare only between sites with like neighbours, and to about 0.03 electron. A positive imbalance makes Vzz more positive, but uneven p orbitals, which aren't counted, often outweigh it."]}, "run_times": {"this_property": ["r²SCAN single point with electric field gradients (8 atoms, 3,087 k-points): 23 s on 16 vCPUs (Intel Xeon).", "r²SCAN single point with electric field gradients (8 atoms, 1,600 k-points): 45 s on 4 vCPUs (Intel Xeon).", "r²SCAN single point (8 atoms, 800 k-points): 38 s on 4 vCPUs (Intel Xeon).", "Together these used 12 vCPU-minutes."]}}